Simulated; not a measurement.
{"formula": "CoSi", "space_group": "P2_13", "property": "relaxed structure and ground state", "method": {"name": "PBEsol", "program": "dft", "in_general": "The crystal is relaxed with density functional theory in a plane-wave PAW code, using PBEsol, a GGA functional, with spin. DFT starts from a learned potential's guess (PET-MAD or PET-OMat) where that lies near the starting structure, and from the starting structure too where the guess goes far. A few collinear magnetic orders are tried wherever a moment survives, and the relaxation keeps the starting symmetry unless such an order lowers it. All this is at 0 K, for perfectly ordered crystals, without zero-point energy, spin–orbit coupling, a Hubbard U or long-range dispersion forces."}, "values": {"volume_Å3_per_atom": 10.54, "density_g_per_cm3": 6.85, "formation_energy_eV_per_atom": -0.729, "band_gap_eV": 0.0, "magnetic_order": "none"}, "structure": {"cell": {"a": 4.386}, "sites": [["Co", "4a", 0.1043, 0.1043, 0.1043], ["Si", "4a", 0.4067, 0.4067, 0.4067]], "relaxed_in": "PBEsol", "starting_structure": "a measured one from the Crystallography Open Database", "before_relaxation": {"space_group": "P2_13", "cell": {"a": 4.438}, "sites": [["Co", "4a", 0.11, 0.11, 0.11], ["Si", "4a", 0.407, 0.407, 0.407]]}}, "measured": ["Measured at an unlisted temperature: a = 4.438 Å (Boren, Arkiv foer Kemi, Mineralogi och Geologi, A 11, 1, 1933; COD 1010036). Cells that old were often given in kX units, and so may be 0.2% too short. The relaxed volume is 3.5% smaller. In the measured cell, the relaxed fractional coordinates put every atom within 0.05 Å of its measured place."], "notes_on_the_results": {"notes": ["Relaxed CoSi: space group P2_13, 8 atoms in the primitive cell, 10.54 Å³ per atom, 6.85 g/cm³", "Neighbours: Co has 7 Si (1 at 2.30, 3 at 2.31 and 3 at 2.40 Å) and 6 Co at 2.70 Å. Si has 7 Co (1 at 2.30, 3 at 2.31 and 3 at 2.40 Å) and 6 Si at 2.71 Å.", "Formation energy: −0.729 eV per atom, from ferromagnetic hcp Co (space group P6_3/mmc) and Si (space group Fd-3m).", "Magnetism: no moments. No lower state came from starting with parallel or opposed spins.", "Band gap (PBEsol): none, as the valence and conduction bands overlap, by at least 0.22 eV. The density of states at the Fermi level, averaged over about 0.1 eV, is 0.16 per eV per atom."]}, "run_times": {"this_calculation": ["The learned potential PET-OMat, first guess at the structure, which DFT may not use (8 atoms): 12 s on 4 vCPUs (AMD EPYC).", "PBEsol single point, 7 runs: from 4 s (8 atoms, 5×5×5 k-mesh, spin-polarised) to 23 s (16 atoms, 6×6×6 k-mesh, spin-polarised, light settings) on 4 vCPUs, summing to 61 s.", "PBEsol single point, 3 runs (16 atoms, 216 k-points, spin-polarised, light settings): 7 to 9 s each on 16 vCPUs (AMD EPYC), summing to 23 s.", "PBEsol relaxation (8 atoms, 432 k-points, 6 steps): 7 s on 4 vCPUs (AMD EPYC).", "PBEsol single point with band energies, 3 runs (8 atoms, 9×9×9 k-mesh): from 4 s (bands at 9 k-points) to 15 s (bands at 508 k-points) on 4 vCPUs (AMD EPYC), summing to 27 s.", "Together these used 13 vCPU-minutes."]}}